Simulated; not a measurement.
{"material": "amorphous Hf₀.₆Mg₀.₄O₁.₆ on 4H-SiC", "family": "amorphous insulators on GaN and silicon carbide", "design": {"channel": "4H-SiC", "host": "Hf", "guest": "Mg", "share": 0.4, "nitrogen": 0}, "what": "one cell of amorphous Hf₀.₆Mg₀.₄O₁.₆", "formula": "Hf24Mg16O64", "method": "Quenched from the melt with the learned potential PET-MAD, which also gave the vibrations, and relaxed with its cell in r²SCAN (our DFT code). The gap with vibrations is from one snapshot, so its difference from the gap at rest is noisy. A gap is at Γ. It passes over one filled level for every 20 anions, and up to as many empty ones that are spread over fewer than ten atoms. The optical permittivity is from r²SCAN in VASP.", "check_against_measurements": {"summary": "Barriers for holes were compared with 18 photoemission values from three groups, mostly of simple oxides on GaN. A change of insulator within one group's values was 0.63 eV off, against 1.03 eV for predicting no change, but among the metal oxides alone it was hardly better than predicting no change. Barriers for electrons failed the same check (1.6 eV off, no better than no change), and oxynitrides, the interface's own dipole and the other properties are unchecked.", "properties": {"barrier for holes": {"bar": "missed, with an error in a change of 0.63 eV, where 0.5 was allowed and predicting no change gives 1.03", "least_change_taken_as_resolved": "0.65 eV"}}, "failed": {"barrier for electrons": "an error in a change of 1.63 eV, against a bar of 0.50 and 1.60 for predicting no change"}}, "known_limit": "Against 12 measured cases on GaN and SiC, ten of this method's conduction edges were within about 0.8 eV, as often high as low. MgO's was about 3 eV too low, and that of an oxide of Al and Ti 1.5 eV too high. So a change in the barrier for electrons between insulators was no better than predicting none.", "caveats": ["By our own rule, a cell is partly crystallised if its cations' strongest Bragg peak is over half a perfect crystal's. Glassy ones have 0.15 to 0.4 of it, and some lie between.", "The hybrid's gaps of these glasses can miss those of real films by about 2 eV either way. Silica's is 9.9 eV against a measured 8.9 (Afanas'ev and Stesmans, 2000), and MgO's barriers on GaN are 2.3 eV for holes and 0.1 for electrons, against a measured 1.2 and 2.8 (Supardan and colleagues, 2019)."], "quench_ps": 14.4, "partly_crystallised": false, "density_g_cm3": 7.094, "optical_permittivity_zz": 3.621, "gap_ev": {"r2scan": 4.65, "hse06": 5.66, "dielectric_dependent_pbe0": 6.647, "dielectric_dependent_pbe0_with_vibrations": 6.267}, "cations": {"Hf": {"anions_around": 5.875, "median_bond_angstrom": 2.082}, "Mg": {"anions_around": 4.812, "median_bond_angstrom": 2.032}}, "largest_force_left_ev_angstrom": 0.048, "structure_from_learned_potential": {"lattice_angstrom": [[11.025, 0.0, 0.0], [0.0, 11.025, 0.0], [0.0, 0.0, 11.025]], "sites_fractional": [["O", 0.3468, 0.8212, 0.6894], ["Hf", 0.5278, 0.4561, 0.7779], ["Hf", 0.7523, 0.8047, 0.0043], ["O", 0.0408, 0.9748, 0.3007], ["Hf", 0.2769, 0.6879, 0.0557], ["O", 0.9431, 0.591, 0.8293], ["O", 0.3605, 0.3792, 0.7437], ["Hf", 0.9344, 0.4171, 0.7663], ["O", 0.8779, 0.6939, 0.3163], ["O", 0.601, 0.8922, 0.7079], ["Hf", 0.3502, 0.4039, 0.5482], ["O", 0.8995, 0.3437, 0.9341], ["O", 0.1284, 0.4161, 0.0537], ["O", 0.966, 0.29, 0.6306], ["Mg", 0.1167, 0.2101, 0.7055], ["Hf", 0.272, 0.9387, 0.7938], ["O", 0.2677, 0.2457, 0.9231], ["O", 0.1103, 0.3872, 0.7857], ["Hf", 0.7822, 0.8476, 0.2988], ["O", 0.9192, 0.478, 0.1931], ["O", 0.5459, 0.5617, 0.2374], ["Hf", 0.6248, 0.0553, 0.8124], ["O", 0.0786, 0.7386, 0.4712], ["Mg", 0.3892, 0.2015, 0.8032], ["O", 0.4254, 0.0336, 0.8695], ["O", 0.7421, 0.4688, 0.3711], ["O", 0.8203, 0.2248, 0.1752], ["O", 0.2703, 0.0992, 0.6956], ["O", 0.0607, 0.0898, 0.8323], ["O", 0.7162, 0.4394, 0.7597], ["Hf", 0.7086, 0.4695, 0.5548], ["Mg", 0.5289, 0.7757, 0.8272], ["Mg", 0.8593, 0.1608, 0.5731], ["O", 0.8751, 0.681, 0.0704], ["O", 0.4074, 0.7958, 0.1522], ["O", 0.2545, 0.0097, 0.0562], ["O", 0.1961, 0.6225, 0.8887], ["Mg", 0.7979, 0.6489, 0.7419], ["O", 0.6268, 0.8209, 0.3979], ["Hf", 0.5082, 0.7266, 0.2857], ["Mg", 0.7189, 0.3354, 0.9406], ["O", 0.6927, 0.1571, 0.9424], ["O", 0.2704, 0.5677, 0.5901], ["O", 0.8982, 0.8705, 0.9144], ["O", 0.5981, 0.3107, 0.2204], ["Mg", 0.5713, 0.1665, 0.541], ["Hf", 0.9774, 0.3263, 0.1067], ["O", 0.4308, 0.2521, 0.4651], ["Mg", 0.926, 0.0895, 0.2301], ["Hf", 0.0436, 0.9157, 0.4672], ["Hf", 0.0269, 0.7253, 0.9115], ["O", 0.3762, 0.3171, 0.1774], ["Hf", 0.4253, 0.9556, 0.0408], ["Mg", 0.9405, 0.6253, 0.4781], ["O", 0.0071, 0.0385, 0.5979], ["Hf", 0.2368, 0.4186, 0.9102], ["O", 0.8696, 0.8093, 0.6708], ["O", 0.7186, 0.2846, 0.532], ["Mg", 0.1731, 0.0565, 0.2097], ["Mg", 0.6902, 0.1026, 0.1084], ["O", 0.0963, 0.3143, 0.2733], ["O", 0.457, 0.0197, 0.5206], ["O", 0.1994, 0.2727, 0.5394], ["O", 0.6891, 0.6633, 0.5878], ["Mg", 0.232, 0.4202, 0.2145], ["Hf", 0.2164, 0.6189, 0.4185], ["O", 0.6311, 0.1373, 0.3669], ["O", 0.8397, 0.9207, 0.4542], ["Hf", 0.0503, 0.3281, 0.4424], ["O", 0.5477, 0.1852, 0.7181], ["O", 0.9085, 0.2088, 0.3993], ["Hf", 0.462, 0.1912, 0.2794], ["Hf", 0.7407, 0.2773, 0.3371], ["Mg", 0.1499, 0.1299, 0.9757], ["Hf", 0.7149, 0.841, 0.5806], ["Hf", 0.9473, 0.9688, 0.7607], ["Hf", 0.508, 0.4279, 0.1078], ["O", 0.1074, 0.7513, 0.0697], ["O", 0.3019, 0.4583, 0.3838], ["O", 0.0598, 0.5048, 0.4349], ["O", 0.526, 0.4566, 0.587], ["Hf", 0.3034, 0.1061, 0.5044], ["O", 0.2206, 0.9441, 0.4937], ["O", 0.7985, 0.9656, 0.1641], ["Mg", 0.2977, 0.6563, 0.7402], ["O", 0.46, 0.6137, 0.8023], ["O", 0.5154, 0.0678, 0.1528], ["O", 0.6735, 0.7468, 0.175], ["O", 0.3743, 0.7271, 0.4077], ["Hf", 0.7609, 0.5665, 0.1954], ["O", 0.7861, 0.0528, 0.7082], ["O", 0.5278, 0.3634, 0.9347], ["O", 0.3547, 0.5223, 0.0427], ["O", 0.6914, 0.7056, 0.8741], ["Mg", 0.0168, 0.6403, 0.1883], ["O", 0.2999, 0.1083, 0.3182], ["O", 0.6912, 0.4709, 0.0643], ["Mg", 0.3816, 0.86, 0.5233], ["O", 0.1988, 0.613, 0.2284], ["O", 0.3517, 0.8138, 0.9279], ["O", 0.1068, 0.8484, 0.7953], ["O", 0.6037, 0.9161, 0.9641], ["O", 0.0463, 0.1511, 0.1118], ["O", 0.8763, 0.5235, 0.6102]]}, "structure_after_r2scan": {"lattice_angstrom": [[11.053, -0.111, 0.0], [-0.111, 11.013, -0.062], [0.0, -0.062, 10.956]], "sites_fractional": [["O", 0.3337, 0.8265, 0.689], ["Hf", 0.5274, 0.4603, 0.7772], ["Hf", 0.7511, 0.8059, 0.0062], ["O", 0.0341, 0.9677, 0.2979], ["Hf", 0.2773, 0.6876, 0.0568], ["O", 0.9456, 0.5913, 0.8311], ["O", 0.3626, 0.3766, 0.7411], ["Hf", 0.938, 0.4164, 0.7674], ["O", 0.8788, 0.6967, 0.3198], ["O", 0.5963, 0.8876, 0.7054], ["Hf", 0.3507, 0.405, 0.5477], ["O", 0.8973, 0.3433, 0.9324], ["O", 0.1308, 0.4109, 0.0511], ["O", 0.9649, 0.2876, 0.6295], ["Mg", 0.1154, 0.2067, 0.7026], ["Hf", 0.2688, 0.943, 0.8004], ["O", 0.2729, 0.2479, 0.9243], ["O", 0.1121, 0.3859, 0.7858], ["Hf", 0.7855, 0.8501, 0.2999], ["O", 0.9212, 0.4823, 0.1876], ["O", 0.5461, 0.5611, 0.2419], ["Hf", 0.6234, 0.0542, 0.8094], ["O", 0.0808, 0.7379, 0.4717], ["Mg", 0.3937, 0.2029, 0.8041], ["O", 0.4296, 0.0344, 0.8688], ["O", 0.7455, 0.4679, 0.3701], ["O", 0.8216, 0.2259, 0.174], ["O", 0.2709, 0.0985, 0.6959], ["O", 0.0605, 0.0924, 0.8339], ["O", 0.7142, 0.4417, 0.7598], ["Hf", 0.7096, 0.468, 0.5553], ["Mg", 0.5302, 0.7745, 0.8317], ["Mg", 0.8591, 0.1544, 0.57], ["O", 0.8787, 0.6873, 0.0703], ["O", 0.41, 0.7969, 0.1541], ["O", 0.2535, 0.0057, 0.0441], ["O", 0.1937, 0.6225, 0.8933], ["Mg", 0.8002, 0.6457, 0.7431], ["O", 0.6303, 0.82, 0.3999], ["Hf", 0.5099, 0.7268, 0.2875], ["Mg", 0.716, 0.3375, 0.9367], ["O", 0.6901, 0.1574, 0.9413], ["O", 0.2712, 0.5671, 0.5923], ["O", 0.8959, 0.8729, 0.916], ["O", 0.5993, 0.3089, 0.2166], ["Mg", 0.5706, 0.1666, 0.5384], ["Hf", 0.977, 0.3264, 0.1065], ["O", 0.4306, 0.2531, 0.4634], ["Mg", 0.9263, 0.0912, 0.2308], ["Hf", 0.043, 0.9133, 0.4669], ["Hf", 0.0237, 0.7285, 0.9192], ["O", 0.376, 0.3184, 0.1795], ["Hf", 0.4268, 0.954, 0.0399], ["Mg", 0.9413, 0.6248, 0.4813], ["O", 0.0126, 0.0388, 0.599], ["Hf", 0.2405, 0.4193, 0.9093], ["O", 0.8742, 0.8068, 0.6686], ["O", 0.7197, 0.2839, 0.5311], ["Mg", 0.1704, 0.0439, 0.2036], ["Mg", 0.6888, 0.1051, 0.1085], ["O", 0.0895, 0.3194, 0.2729], ["O", 0.4546, 0.0226, 0.517], ["O", 0.1987, 0.2714, 0.538], ["O", 0.6922, 0.6609, 0.5876], ["Mg", 0.2311, 0.4192, 0.2138], ["Hf", 0.2173, 0.6177, 0.4208], ["O", 0.6289, 0.1374, 0.3639], ["O", 0.8387, 0.9261, 0.4576], ["Hf", 0.0491, 0.3274, 0.4446], ["O", 0.551, 0.1847, 0.7165], ["O", 0.907, 0.2045, 0.3972], ["Hf", 0.4598, 0.1915, 0.2779], ["Hf", 0.7403, 0.2768, 0.3361], ["Mg", 0.1519, 0.1354, 0.9766], ["Hf", 0.7167, 0.8391, 0.5827], ["Hf", 0.9487, 0.9679, 0.7625], ["Hf", 0.508, 0.4282, 0.1091], ["O", 0.1115, 0.7564, 0.075], ["O", 0.2995, 0.4577, 0.3835], ["O", 0.0589, 0.504, 0.439], ["O", 0.5269, 0.4577, 0.5856], ["Hf", 0.3016, 0.1063, 0.5021], ["O", 0.2194, 0.9442, 0.4847], ["O", 0.795, 0.9679, 0.1645], ["Mg", 0.2938, 0.6614, 0.7428], ["O", 0.4554, 0.6151, 0.8013], ["O", 0.5141, 0.0684, 0.1516], ["O", 0.6762, 0.7454, 0.1764], ["O", 0.3756, 0.7273, 0.4091], ["Hf", 0.7631, 0.5664, 0.197], ["O", 0.7859, 0.0459, 0.7059], ["O", 0.5259, 0.3648, 0.9326], ["O", 0.3571, 0.5235, 0.0448], ["O", 0.6919, 0.7038, 0.8743], ["Mg", 0.0186, 0.6455, 0.1928], ["O", 0.2959, 0.1074, 0.313], ["O", 0.6913, 0.4728, 0.064], ["Mg", 0.3798, 0.8625, 0.5252], ["O", 0.1982, 0.6117, 0.2294], ["O", 0.3545, 0.8108, 0.9268], ["O", 0.1033, 0.851, 0.8012], ["O", 0.6027, 0.9129, 0.9638], ["O", 0.0479, 0.1501, 0.1132], ["O", 0.8773, 0.5208, 0.6118]]}, "run_times": ["r²SCAN and HSE06 on the channel's crystal in our DFT code (8 atoms): 8 s on 16 vCPUs (Intel Xeon).", "melt, quench and vibrations of the glass with PET-MAD, 6 runs (104 atoms): 1,534 to 2,556 s each on 4 vCPUs (AMD EPYC).", "r²SCAN relaxation of the glass in our DFT code, 6 runs (104 atoms): 89 to 651 s each on 16 vCPUs (AMD EPYC, Intel Xeon).", "levels of the glass in our DFT code, once with HSE06 and twice with dielectric-dependent PBE0, 6 runs (104 atoms): 507 to 1,567 s each on 16 vCPUs (AMD EPYC, Intel Xeon).", "melt and quench of the insulator on the channel with PET-MAD, 10 runs (284 atoms): 724 to 2,176 s each on 16 vCPUs (AMD EPYC, Intel Xeon).", "r²SCAN relaxation of the stack in our DFT code, 10 runs (380 atoms): 258 to 568 s each on 16 vCPUs (AMD EPYC, Intel Xeon)."]}